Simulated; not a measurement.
{"formula": "La6Ru2Zn", "space_group": "C2/m", "property": "optical response and colour of a metal", "method": {"name": "r²SCAN", "program": "dft", "known_error": "In our tests on 21 metals, its reflectance near 633 nm missed the measured one by 4 percentage points in the median, but by 19 to 28 in copper, TiN and AuAl₂, and in an earlier test by 38 in VN."}, "notes": ["The spectrum is that of independent particles, without local fields or spin–orbit coupling. The free electrons' damping isn't calculated, but taken as 0.1 eV. The transitions between bands are smeared by 0.1 eV, and their lifetimes, which would smooth peaks and dips, are left out.", "A reflectance is a flat surface's at normal incidence, and the colour is that of its mirror reflection in daylight. They and ε are means over polarisations. The film is free-standing and has that mean ε, and the sunlight is AM1.5G. The sphere is far smaller than the wavelength, and a value for a range is a mean over photon energy.", "r²SCAN misplaces the f levels of La, so the transitions from or to them are unreliable.", "The lowest plasmon is taken as the first energy at which ε₁ rises through zero with an ε₂ under 2, or under 5 if that zero is sharp. The strongest peak of energy loss can lie far higher. Over 8 eV ε₁ often grazes zero, so the plasmon can be many eV wide, and another zero could have counted. Its energy hasn't been tested against measurement."], "structure": {"cell": {"a": 10.468, "b": 5.306, "c": 9.23, "beta": 99.49}, "sites": [["La", "4i", 0.0648, 0, 0.3424], ["La", "4i", 0.3089, 0, 0.8861], ["La", "4i", 0.3822, 0, 0.3368], ["Ru", "4i", 0.2732, 0, 0.6207], ["Zn", "2a", 0, 0, 0]], "relaxed_in": "r²SCAN", "starting_structure": "a calculated one from the Alexandria database"}, "values": {"unscreened_plasma_energy_of_free_electrons_eV": 2.92, "least_unscreened_plasma_energy_over_polarisations_eV": 2.79, "polarisation_of_plasmon_and_onset": "none, as they are those of the mean ε", "lowest_plasmon_eV": 11.21, "interband_onset_eV": null, "reflectance_percent": {"450 nm": 58, "550 nm": 59, "633 nm": 58, "650 nm": 57}, "permittivity_at_633_nm": {"ε1": -1.6, "ε2": 24}, "interband_ε2": {"0.5 eV": 110, "0.75 eV": 55, "1 eV": 38, "1.25 eV": 29, "1.5 eV": 25, "2 eV": 23, "3 eV": 13, "5 eV": 6.8}, "plasmonic_quality_−ε1/ε2_at_633_nm": 0.07, "colour_CIELAB": {"L*": 81, "a*": -1, "b*": 1, "C*": 2}, "sunlight_absorbed_by_an_opaque_piece_percent": 38, "daylight_through_a_10_nm_film_percent": 20, "width_of_hyperbolic_range_eV": 0.0, "absorption_of_a_small_sphere_in_water_um2_per_um3": {"400 to 700 nm": 15, "700 to 1350 nm": 4.9}, "mean_interband_ε2_from_800_to_2500_nm": 45}, "ground_state": {"method": "r²SCAN", "program": "dft", "energy_above_hull_meV_per_atom": 56, "magnetic_order": "none"}, "notes_on_the_results": {"notes": ["The free electrons' plasma energy is 2.92 eV (3.0 along b, 3.0 at 23° from a and 2.8 at 33° from c). With the transitions between bands, the lowest plasmon lies at 11.21 eV, where the mean ε₁ rises through zero and ε₂, with the free electrons' part, is 0.59.", "The mean ε₂ of the transitions between bands is already over 1 at 0.3 eV, the lowest energy that is looked at, so no onset is given. A clear window, in which it stays under 1 just above the plasmon, is looked for only where the plasmon lies under 5 eV.", "At 633 nm, by axis, ε is −6.7 + 25i at 22° from c, 0.64 + 21i along b and 1.1 + 24i at 13° from a. Depending on the polarisation, the reflectance runs from 54 to 63%, a contrast of 8 points by the unrounded values.", "The absorption of a small sphere of it in water has no strong, clear peak between 0.5 and 5 eV, but rises to 77 μm² per μm³ by 5 eV. The sphere's plasmon needs ε₁ near −3.5 and a small ε₂.", "From 1.08 eV to 2.14 eV, ε₁ is negative for one polarisation and positive for another. But to count as hyperbolic it has to be larger in size than ε₂ in both, and no such range is 0.05 eV wide. Within that stretch it comes nearest at 1.24 eV, where ε is −28 + 34i nearly perpendicular to the ab plane and 5.3 + 25i at 4° from a."]}, "run_times": {"this_property": ["r²SCAN single point with independent-particle optics (9 atoms, 256 k-points, 209 bands, k·p interpolation between the k-points): 4.8 min on 4 vCPUs (AMD EPYC)."]}}